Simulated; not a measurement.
{"film": "amorphous In–Mg–Zn oxide (In:Mg:Zn = 3:1:2)", "defect": "an oxygen vacancy", "series": "Oxygen vacancies in amorphous In–Mg–Zn oxide (In:Mg:Zn = 3:1:2), from site to site", "method": "Plane-wave PAW DFT in our DFT code, at the one k-point (¼, ¼, ¼) and at the film's own fixed lattice. r²SCAN found the structures, with the middle of a smooth cutoff at 330 eV in the searches and then at 540 eV. HSE06, DD-PBE0 and HISS are single points at those structures, at 510 eV. DD-PBE0 has 1/ε∞ = 0.265 of exact exchange, by the film's calculated ε∞, and HISS is a double range-separated hybrid. An even number of electrons was relaxed without spin, and then tested for a lower magnetic state in r²SCAN, but in the hybrids only at saddles with a narrow gap. \"HSE06, relaxed\" is no single point, but has each structure converged again in HSE06. At each charge DFT relaxed starting structures about the site, and for a full shell that stayed there a learned potential proposed more. The lowest form at the site was taken, which needn't be the lowest in the cell. Where hops were searched, it then settled, step by step, into any lower minimum that it reaches with its electrons kept, either over less than 0.2 eV or, if that minimum is no hop away, by a way no higher than its lowest hop. Values are for the settled form unless they say otherwise. A vacancy lies at that O site of the perfect film which is left over when all O are matched to those by the least movement, so it can move while trapped electrons stay on some of the same metals. An ionised one often settles at another site, and its main level then includes that move. Annealing, which wasn't done, would let an ionised one find lower sites and the glass close up further about it, and so raise its levels. Where no other start held two electrons, some moved metals or an O by 1 to 3 Å to make room for them, and how fast such a form arises is unknown. A formation energy has the Fermi level at the conduction edge, counts O from ½O₂ and H from ½H₂ at rest, and has Kumagai and Oba's correction for a charge's images. A level (q/q′) is the Fermi level at which those charges tie. Levels are counted from the same method's conduction edge in the perfect cell, with its atoms at rest, so a negative one is in the gap and a positive one in the band. That edge is at Γ, from a 2×2×2 mesh. Electrons that spread over more than a quarter of the atoms are the band's, and give no value. Atoms' shares and charges, lengths and harmonic wavenumbers are r²SCAN's. A free energy adds the ideal gas and three modes for each atom that comes or goes, and no other change in the film's vibrations or edges. To see whether the glass itself had relaxed, each full shell's form was undone, with any missing O put back in the best of up to 25 holes. A form one hop away wasn't, and may include such a gain. It's the end of one of the lowest few hops, and others may end lower. A metal counts as bonded to O and to H within 2.65 and 2.45 Å for In, 2.65 and 2.45 Å for Mg and 2.5 and 2.25 Å for Zn. A bond to O is broken or made if it passes that by 0.15 Å on both sides. Coordinates are in Å from the O, the vacant site, the H or the middle of two H.", "film's_making": "The film is modelled by 6 cubic and periodic cells of 162 atoms, with no surface and no hydrogen of their own. They're fully oxidised (In at +3, Mg at +2, Zn at +2), so no cation dopes them, and they have no carriers. A learned potential cooled each from a melt, at 30 K/ps from 1,900 to 700 K, at no pressure. Its cations began mixed at random, and cells so small can't show whether they would separate. 1 more of this film's cells was dropped for beginning to crystallise. r²SCAN relaxed the cells to zero pressure, though a cube keeps a shear stress, mostly of 1 to 2 GPa, and aged them: it put a vacancy (neutral, and +2) or a proton at each O, or a hydride beside each metal atom, relaxed, undid that and relaxed again, and kept forms that were over 0.04 eV lower with no O–O or metal–metal bond. A wider search can still find lower ones. A sputtered or ALD film isn't made so, and its structure may differ.", "known_errors": "A random sample of defects was repeated, across some tens of amorphous oxides of In or Sn with various other cations. At the same structures, 34 r²SCAN levels differed in VASP by 0.03 eV, and 70 formation energies by 0.05 (root mean squares; 2 and 4% of the gap). From each method's conduction edge, 136 levels lay on average 0.53 eV higher in r²SCAN than in the RPA with G₀W₀'s edge, and 0.38 higher in HSE06 (20 and 14% of G₀W₀'s gap). DD-PBE0's and HISS's differed from the RPA's by 2 and 4% of it (root mean squares), though their gaps are 19 and 23% wider. None of those was a one-electron level, or that of a hydroxyl's own search. The following tests are of the same methods in amorphous In–Ga–Zn oxides, and not in this film. At 34 sites r²SCAN's search was repeated with twice the effort and another seed. Of their 60 forms, 49 kept their energy within 0.05 eV. Seven came out lower, by up to 0.4 eV (about 30% of r²SCAN's gap), and four higher, by up to 0.75. Forms in five compositions were relaxed again in cells eight times as large, in r²SCAN at the lower cutoff and with no new search. Some bare vacancies then gave their electrons to the band, and fell by 0.4 to 1.5 eV (30% of r²SCAN's gap or more), so the small cell can hold forms that a film wouldn't. They were all three neutral ones whose filled level lay within 0.3 eV of the conduction edge, three of 13 from there to 0.7, and seven of nine at +1 within 0.6, but none of 13 deeper forms. With electrons kept at the defect, 39 levels moved by 0.05 eV (root mean square; 4% of that gap), and 81 formation energies by 0.06, but 20 others, in which more than five atoms move over 0.5 Å, by 0.18 (15%). Where the ionised vacancy barely stays at its site, how far it settles depends on the search. ", "lab_check": "Nothing that this method gives for defects in this film has been checked against measurements. Against six measured amorphous oxides with Sn or Mg, HSE06's gaps were on average 31% too narrow, and HISS's and DD-PBE0's 12 and 15% off (root mean squares). What follows is of the same method in oxides of In, Ga and Zn alone. We found no measured thermodynamic level or formation energy of this defect in an amorphous film, so those and their trends with composition are unchecked. In crystalline ZnO, each method makes the vacancy deep, with no stable +1 charge, as is observed. Its filled level's depth there was 32% (1.0 eV) less than its absorption peak's energy in HSE06, which misses our bar of 0.8 eV, and 9 to 11% less in DD-PBE0 and HISS. With no bar set, 53 neutral vacancies' filled levels in amorphous InGaZnO₄ were compared with the mean optical depths of states in two sorts of transistor, which were put down to vacancies only by comparison with DFT. On average HSE06's were 17 and 31% too shallow, DD-PBE0's 36 and 13% too deep, and HISS's within 15%. HSE06's gap of amorphous InGaZnO₄ is 21% under measured ones, and DD-PBE0's and HISS's are 8 to 9% over.", "cell": {"atoms": "In36 Mg12 Zn24 O90", "side_Å": 12.78, "film's_density_g/cm³": 5.93}, "site": "cell 5, site 115 (In2Zn2), an O that was chosen at random, apart from its cell's others", "that_O_in_the_perfect_film": {"its_metals_(and_how_many_O_each_has)": "Zn at 2.07 Å (5 O), Zn at 2.14 Å (4 O), In at 2.14 Å (5 O), In at 2.16 Å (5 O)", "Bader_charge_e": -1.27, "electron's_potential_energy_over_the_mean_at_O_eV": -0.84, "atoms_within_3.5_Å_xyz": "O 0.00 0.00 0.00; Zn 1.90 0.74 0.37; Zn -0.07 -0.82 1.97; In 0.76 -0.55 -1.93; In -1.55 1.51 0.05; O 1.69 -0.14 2.27; O 1.85 1.37 -1.67; O -2.73 0.15 -1.52; O -0.88 2.47 1.83; O -0.27 -2.74 1.89"}, "cell's_gap_eV": {"r²SCAN": 0.99, "HSE06": 1.99, "DD-PBE0": 2.82, "HISS": 2.87, "HSE06, relaxed": 2.07}, "calculated_static_permittivity_in_the_correction": 13.3, "charges": [{"charge": "+2", "starting_structures": "25, of which 7 went to another place or bonding", "has_settled_at_another_O_site": {"its_metals_(and_how_many_O_each_has)": "Zn at 1.84 Å (4 O), Mg at 2.03 Å (5 O), In at 2.09 Å (5 O), In at 2.38 Å (5 O)", "Bader_charge_e": -1.36, "electron's_potential_energy_over_the_mean_at_O_eV": -0.09}, "from_the_chosen_site_Å": 3.12, "film's_change": {"furthest_move": "O by 3.03 Å", "move_over_0.5_Å": "8 O, 4 Zn, 1 Mg and 2 In", "bonds_broken": "3 In–O, 3 Mg–O and 5 Zn–O", "bonds_made": "5 In–O, 1 Mg–O and 6 Zn–O"}, "atoms_within_3.5_Å_xyz": "Zn 0.45 -0.75 -1.37; O -0.71 -1.75 -0.23; Mg -1.07 1.83 -0.99; O 0.52 2.37 0.03; O -0.70 0.62 2.25; In 1.12 1.41 1.70; O -0.01 0.92 -2.34; In -1.47 -1.59 1.69; O 2.62 -0.10 1.50; O 2.35 -0.38 -2.01; Zn -2.26 1.63 1.76; O -3.08 -0.29 1.35; O 0.14 -1.75 2.91; O -2.87 1.14 -1.51", "formation_energy_eV": {"r²SCAN": 2.05, "HSE06": 2.12, "DD-PBE0": 2.85, "HISS": 3.01, "HSE06, relaxed": 2.2}, "of_which_the_images'_correction_in_r²SCAN_eV": 0.22, "formation_energy_at_the_chosen_site,_before_it_settles_eV": {"r²SCAN": 3.35, "HSE06": 3.42, "DD-PBE0": 4.15, "HISS": 4.29, "HSE06, relaxed": 3.46}}, {"charge": "+1", "starting_structures": "3, of which 1 gave electrons to the conduction band", "trapped_electrons": {"of_the_highest_filled_level": "In with 4 O has 25% (and gains 0.44 e), Zn with 4 O has 8% (and gains 0.10 e), In with 4 O has 5% (and gains 0.15 e)", "closest_of_those_metals": "In–Zn at 2.86 Å, against 2.88 in the perfect film"}, "film's_change": {"furthest_move": "Zn by 0.40 Å"}, "trapped_electrons'_Kohn–Sham_level_eV": {"r²SCAN": -0.92, "HSE06": -1.49, "DD-PBE0": -2.25, "HISS": -2.05, "HSE06, relaxed": -1.39}, "formation_energy_eV": {"r²SCAN": 4.27, "HSE06": 4.26, "DD-PBE0": 4.65, "HISS": 4.96, "HSE06, relaxed": 4.28}, "of_which_the_images'_correction_in_r²SCAN_eV": 0.12}, {"charge": "0", "starting_structures": "31", "trapped_electrons": {"of_the_highest_filled_level": "In with 4 O has 18% (and gains 0.67 e), In with 4 O has 10% (and gains 0.39 e), Zn with 4 O has 5% (and gains 0.12 e)", "closest_of_those_metals": "In–Zn at 2.73 Å, against 2.88 in the perfect film"}, "film's_change": {"furthest_move": "Zn by 0.34 Å"}, "atoms_within_3.5_Å_xyz": "In 0.66 -0.41 -1.76; In -1.47 1.42 -0.04; Zn 2.01 0.77 0.29; Zn -0.02 -0.93 2.29; O 1.64 -0.10 2.09; O 1.92 1.48 -1.62; O -0.85 2.43 1.77; O -2.78 0.12 -1.56; O -0.30 -2.76 1.88", "trapped_electrons'_Kohn–Sham_level_eV": {"r²SCAN": -0.88, "HSE06": -1.49, "DD-PBE0": -2.25, "HISS": -2.03, "HSE06, relaxed": -1.49}, "formation_energy_eV": {"r²SCAN": 3.69, "HSE06": 3.49, "DD-PBE0": 3.53, "HISS": 3.87, "HSE06, relaxed": 3.48}, "a_lower_form_one_hop_away": {"hop": "the vacancy moves", "barrier_in_r²SCAN_eV": 0.97, "formation_energy_eV": {"r²SCAN": 3.57, "HSE06": 3.36, "DD-PBE0": 3.41, "HISS": 3.86, "HSE06, relaxed": 3.33}}}], "level_(+2/0)_from_the_conduction_edge_eV": {"r²SCAN": 0.82, "HSE06": 0.68, "DD-PBE0": 0.34, "HISS": 0.43, "HSE06, relaxed": 0.64}, "that_level_with_the_lower_forms_one_hop_away_eV": {"r²SCAN": 0.76, "HSE06": 0.62, "DD-PBE0": 0.28, "HISS": 0.42, "HSE06, relaxed": 0.56}, "stable_charge_at_the_conduction_edge,_before_any_hop": {"r²SCAN": "+2", "HSE06": "+2", "DD-PBE0": "+2", "HISS": "+2", "HSE06, relaxed": "+2"}, "those_methods_agree_on_it": true, "levels_with_every_charge_at_the_chosen_site_eV": {"(+2/0)": {"r²SCAN": 0.17, "HSE06": 0.03, "DD-PBE0": -0.31, "HISS": -0.21, "HSE06, relaxed": 0.01}, "(+2/+1)": {"r²SCAN": 0.92, "HSE06": 0.84, "DD-PBE0": 0.51, "HISS": 0.67, "HSE06, relaxed": 0.82}, "(+1/0)": {"r²SCAN": -0.57, "HSE06": -0.77, "DD-PBE0": -1.13, "HISS": -1.09, "HSE06, relaxed": -0.81}}, "correlation_energy_U_there,_the_second_electron's_level_less_the_first's_eV": {"r²SCAN": -1.49, "HSE06": -1.61, "DD-PBE0": -1.64, "HISS": -1.76, "HSE06, relaxed": -1.63}, "notes": ["At charge +2, the film doesn't go back once the defect is undone, but in r²SCAN stays 0.07 eV over where it began."], "note_on_the_runs": "A run of rough relaxations has up to four, with the time of all and the steps of the longest.", "run_times": ["rough r²SCAN relaxations of a search, in our DFT code, 41 runs (161 to 162 atoms): 106 to 2,453 s each on 4 vCPUs (AMD EPYC, Intel Xeon).", "relaxations with a learned potential, and not DFT, 2 runs (161 atoms): 3 to 5 s each on one shared H100.", "r²SCAN relaxation and single point, in our DFT code, 6 runs (161 to 162 atoms): 178 to 468 s each on 8 vCPUs (AMD EPYC, Intel Xeon).", "single points in HSE06, DD-PBE0, HISS, with the search for lower states, in our DFT code, 5 runs (161 to 162 atoms): 39 to 97 s each on one H100.", "HSE06 relaxation and single point, in our DFT code, 5 runs (161 to 162 atoms): 24 to 63 s each on one H100.", "the molecule O₂ in each method, in our DFT code (2 atoms): 48 s on one H200.", "r²SCAN force constants by finite differences, in our DFT code (162 atoms): 189 s on 8 vCPUs (AMD EPYC).", "single points in r²SCAN, HSE06, DD-PBE0, HISS, with the search for lower states, in our DFT code (162 atoms): 123 s on one H100.", "single points in HSE06, with the search for lower states, in our DFT code (162 atoms): 38 s on one H100."]}